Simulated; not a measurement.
{"formula": "Bi12VO20", "space_group": "I23", "property": "vacancy", "of": {"defect": "O vacancy", "site": ["O", "24f", 0.0091, 0.3667, 0.2524], "charge": 0}, "method": {"name": "r²SCAN+U (U = 1 eV on V) supercell, relaxed in a fixed cell", "program": "dft", "known_error": ""}, "notes": ["It is in a supercell of 66 atoms that repeats every 10.3 Å.", "The crystal is a metal, so the vacancy's electrons weren't started on chosen atoms, where a U might hold them.", "With a U, the energy of elemental O has a shift that is fitted to measured formation enthalpies.", "In the compound the chemical potential of O is at most its element's, and wherever it is lower, the vacancy costs less by as much.", "An element's sites are numbered in the order in which the structure lists them.", "The values leave out spin–orbit coupling."], "caution": "The crystal's structure or ground state is in some doubt; see the notes after the results.", "values": {"formation_energy_with_its_atom_put_in_its_element_eV": 2.72, "the_same_with_no_atom_moved_eV": 3.66, "element_as": "O₂'s fitted energy", "change_of_net_moment_muB": 0.0}, "structure": {"cell": {"a": 10.256}, "sites": [["Bi", "24f", 0.0222, 0.1765, 0.6764], ["V", "2a", 0, 0, 0], ["O", "8c", 0.0971, 0.0971, 0.0971], ["O", "8c", 0.3022, 0.3022, 0.3022], ["O", "24f", 0.0091, 0.3667, 0.2524]], "relaxed_in": "r²SCAN+U (U = 1 eV on V)", "starting_structure": "a guess, made by putting other elements into another crystal's structure, and relaxing or resizing it with learned potentials"}, "ground_state": {"method": "r²SCAN+U", "program": "dft", "energy_above_hull_meV_per_atom": 15, "magnetic_order": "none"}, "notes_on_the_results": {"notes": ["Of the sites that DFT relaxed, the cheapest is O3.", "Relaxing moves the nearest atoms: 2 Bi by 0.18 to 0.61 Å inwards. The distances that shorten by 0.4 Å or more, to under 3.6 Å, are 1 Bi–Bi from 3.70 to 3.09 Å, 1 Bi–O from 3.06 to 2.43 Å, 1 Bi–O from 3.33 to 2.44 Å and 1 Bi–O from 4.31 to 3.58 Å. One further O atom moves by 1.1 Å.", "A learned potential (PET-OMat) gave DFT its first guesses, and found no other low minimum by pushing the atoms around this vacancy. From the undistorted crystal, DFT reached the same energy. Also relaxed: O2, 0.94 eV higher (its largest move is Bi's 0.23 Å). That comparison is only on the relaxation's coarser k-points. A further site was relaxed only with that potential, which puts O1 higher, though it can misrank them.", "The remaining notes are on the crystal's structure and ground state.", "Another structure of this formula, one built by analogy with a form of Bi₁₂ZnO₂₀, in space group I222, which starts out like the crystal and relaxes to a lower minimum, lies 7 meV per atom below the crystal.", "The ground state's Fermi level lies about 0.3 eV above a gap of about 2.9 eV, with 1 electron between them for every 33 atoms. A functional without exact exchange, or a high symmetry, can spread out a carrier that the real crystal traps.", "The crystal comes out as a metal with its U, which suits insulators: a U favours moments, and an order of charges or orbitals that would open a gap can be missed.", "Spin–orbit coupling takes the ground state's density of states at the Fermi level from 0.22 to 0.16 per eV per atom."]}, "run_times": {"this_property": ["The learned potential PET-OMat, relaxations of a supercell with a vacancy (65 atoms, 3 defect positions): 1.7 min on 16 vCPUs (AMD EPYC).", "r²SCAN+U relaxation in a fixed cell, 5 runs (3×3×3 k-mesh): from 53 s (65 atoms, 9 steps) to 4.8 min (65 atoms, 18 steps) on 16 vCPUs (AMD EPYC), summing to 13 min.", "r²SCAN+U single point, 13 runs: from 22 s (33 atoms, 256 k-points) to 3.9 min (65 atoms, 128 k-points) on 16 vCPUs (AMD EPYC), summing to 23 min.", "r²SCAN+U single point (33 atoms, 54 k-points): 28 s on 4 vCPUs (AMD EPYC).", "Together these used 10 vCPU-hours.", "Its runs, timed or not, include those on the perfect crystal, but not any shared ones behind its element's energy."]}}